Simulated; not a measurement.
{"formula": "La6As2Te3S", "space_group": "C2/m", "property": "plasma frequency and Fermi velocity", "method": {"name": "r²SCAN+rVV10", "program": "The DFT code and BoltzTraP2 26.3.1", "known_error": "In our tests on 28 metals, its plasma frequencies missed the measured ones by 13% in the median and were mostly too high, most of all in the magnets Fe and FeSn, at 1.7 and 2.6 times the measured."}, "notes": ["BoltzTraP2 interpolated the bands from 3554 irreducible k-points. The sums over the Fermi surface are at 300 K, without spin–orbit coupling. The plasma frequency is Drude's, unscreened. All electrons are taken to have one mean free path λ, which isn't calculated. Correlations that make electrons heavier are left out."], "values": {"plasma_frequency_eV": 2.55, "rms_fermi_velocity_1e5_m_per_s": 4.34, "resistivity_times_mean_free_path_1e-16_ohm_m2": 34.9, "lowest_plasma_frequency_eV": 2.13, "highest_plasma_frequency_eV": 2.8, "resistivity_times_mean_free_path_along_best_axis_1e-16_ohm_m2": 29.4, "resistivity_times_mean_free_path_along_worst_axis_1e-16_ohm_m2": 47.1}, "structure": {"cell": {"a": 19.459, "b": 4.392, "c": 8.95, "beta": 105.01}, "sites": [["La", "4i", 0.1573, 0, 0.5957], ["La", "4i", 0.1723, 0, 0.068], ["La", "4i", 0.4947, 0, 0.2724], ["As", "4i", 0.3339, 0, 0.1678], ["Te", "2a", 0, 0, 0], ["Te", "4i", 0.3319, 0, 0.6659], ["S", "2c", 0, 0, 0.5]], "relaxed_in": "r²SCAN+rVV10", "starting_structure": "a calculated one from the Alexandria database"}, "ground_state": {"method": "r²SCAN+rVV10", "program": "dft", "energy_above_hull_meV_per_atom": 6, "magnetic_order": "none"}, "notes_on_the_results": {"notes": ["The plasma frequency is 2.80 eV along b, 2.67 at 26° from [101] and 2.13 at 15° from [10−1], with a root mean square of 2.55. On their own k-mesh, these sums have 0.41 states per eV and atom at the Fermi level.", "The resistivity times λ is 29.4 × 10⁻¹⁶ Ω m² along b, 32.4 at 19° from [101] and 47.1 at 22° from [10−1], with a harmonic mean of 34.9."]}, "run_times": {"this_property": ["r²SCAN+rVV10 single point with band energies, 11 runs (12 atoms, 135 k-points): from 16 s (bands at 69 k-points) to 86 s (bands at 1,184 k-points) on 16 vCPUs (AMD EPYC), summing to 9.0 min.", "BoltzTraP2, band interpolation and Boltzmann transport, 4 runs (12 atoms, 5 bands): from 3 s (69 irreducible k-points) to 6 s (1,171 irreducible k-points) on 4 vCPUs (AMD EPYC), summing to 15 s.", "BoltzTraP2, band interpolation and Boltzmann transport (12 atoms, 5 bands, 3,554 irreducible k-points): 26 s on 32 vCPUs (Intel Xeon).", "Together these used 2.7 vCPU-hours."]}}